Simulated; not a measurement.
{"formula": "MnGe2F6", "space_group": "C2/c", "property": "Bader charges", "method": {"name": "r²SCAN+U+rVV10 (U = 1.7 eV on Mn), with Bader's analysis of the density", "program": "our DFT code", "known_error": "In our tests on over 100 crystals, our DFT code's and VASP's mean charges of an element differed by 0.01 e in the median, and by about 0.3 e at most, in perchlorates, where our DFT code's match a calculation with all the electrons."}, "notes": ["A Bader charge is not an oxidation state: in a salt it's usually smaller, and in an alloy it also counts how the atoms share the space.", "Our own script averages the atoms' charges, and gives any maximum of the density on a bond between two like atoms of a non-metal or metalloid to those atoms.", "The remaining notes are on the crystal's structure and ground state.", "In our tests on five chlorides and bromides, the gap in r²SCAN with a U was up to 1.5 eV too narrow. We have tested no fluoride, whose gap may be several eV too narrow.", "r²SCAN+U+rVV10 can choose the wrong magnetic order, or give one to a crystal that really has none."], "caution": "The crystal's structure or ground state is in some doubt; see the notes after the results.", "structure": {"cell": {"a": 10.604, "b": 8.839, "c": 8.256, "beta": 133.3}, "sites": [["Mn", "4e", 0, -0.0613, 0.25], ["Ge", "8f", 0.1833, 0.4144, 0.2997], ["F", "8f", 0.1113, 0.1303, 0.6283], ["F", "8f", 0.1904, 0.1217, 0.3971], ["F", "8f", 0.2673, 0.3886, 0.9139]], "relaxed_in": "r²SCAN+U+rVV10 (U = 1.7 eV on Mn)", "starting_structure": "a calculated one from the Alexandria database"}, "values": {"mean_charges_e": {"Mn": 1.67, "Ge": 1.49, "F": -0.77}, "mean_basin_volumes_Å3": {"Mn": 11.0, "Ge": 20.6, "F": 14.5}}, "ground_state": {"method": "r²SCAN+U+rVV10", "program": "our DFT code", "energy_above_hull_meV_per_atom": 113, "magnetic_order": "antiferromagnetic"}, "notes_on_the_results": {"notes": ["The remaining notes are on the crystal's structure and ground state.", "The crystal's relaxation moved far from the starting structure.", "Started from a learned potential's guess instead, DFT relaxes the crystal into another form, with space group C2/c and 17.07 Å³ per atom, which is 22 meV per atom lower.", "Another structure of this formula, one built by analogy with a form of MnGe₂O₆, in space group P2_1/c, lies 56 meV per atom below the crystal."]}, "run_times": {"this_property": ["Our DFT code, r²SCAN+U+rVV10 single point with Bader charges (18 atoms, 144 k-points, spin-polarised): 68 s on 16 vCPUs (AMD EPYC)."]}}